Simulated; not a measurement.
{"property": "core-level binding energies and their shifts (XPS)", "surface": "α-cristobalite SiO₂(101) with 4.9 single silanols per nm²", "species": "MeOH (methanol), adsorbed whole. No atom of it is within bonding distance of the surface. It donates 1 hydrogen bond and accepts 2 hydrogen bonds.", "structure_from": "r²SCAN+rVV10 in our DFT code relaxed it, after a search with a learned potential. It's the lowest structure found in which the adsorbate stays whole, and its reactions, which may lead lower, weren't searched for. In that functional it lies at -0.82 eV from the clean slab and the free adsorbate.", "series": ["Core levels after adsorption of water and the alcohols, ROH, on α-cristobalite SiO₂(101) with 4.9 single silanols per nm², changing the group R", "Core levels after adsorption of MeOH on hydroxylated crystalline oxides, changing the oxide", "Core levels after adsorption of MeOH on hydroxylated SiO₂, changing its form and face", "Core levels after adsorption of MeOH on the metals, nitrides and oxides that meet in selective deposition, changing the surface", "Core levels after adsorption of MeOH on α-cristobalite SiO₂(101), changing how the surface is ended"], "slab": "The slab was cut from the bulk crystal, with two sheets of tetrahedra. Its lowest layers are held at the bulk's places, and their cut bonds are capped with H. Its top was annealed with the learned potential PET-MAD-S 1.6, and r²SCAN+rVV10 then chose among several forms. Here its cell has 65 O, 32 Si, 20 H and C in all, on 1.63 nm², which makes 0.61 of the added species per nm².", "definition": "A binding energy is the energy that takes one electron out of that atom's core shell, with the other electrons relaxed and the nuclei held, as in the main line of an X-ray photoelectron spectrum (XPS). It counts from the clean face's vacuum level, with the substrate's own lines held where they are on the clean face, as spectra are aligned in practice. A measured spectrum counts from the sample's Fermi level, and so lies several eV lower, so it's the distances between the lines here, the substrate's included, that compare with one. A shift is this line less the other, so that a positive one is a higher binding energy. Its initial-state part is the change in the depth of the shell's Kohn–Sham level without a hole, and its final-state part is the rest, which is negative where the hole is better screened. Satellites, multiplets and vibrations are left out.", "method": "Plane-wave PAW DFT in VASP 6.6.1, in r²SCAN, HSE06 and PBEsol, all on that one structure, with a cutoff of 450 eV, real-space projectors, Gaussian smearing of 0.05 eV, the Γ point, and the Coulomb kernel cut off across the vacuum. The PAW files are O, Si_GW, H and C. Each energy is the difference of two self-consistent total energies, with and without the hole (ΔSCF). The hole is spherical and has no spin, and the rest of the core is frozen. The runs have no spin. The electron leaves the slab. Our own classical correction turns the thin slab, with a hole in every cell, into a thick solid with one hole. It treats the hole as a charge in a layered dielectric (after Komsa and Pasquarello, Phys. Rev. Lett. 110, 095505, 2013), whose permittivity is the slab's own answer to a field in r²SCAN. With a hole the bands' fillings are held, with few or no empty bands, so VASP's warnings of too few bands and of their order are expected. The energy is minimised until a step gains under 3 meV, or for at most 16 steps (twice, if those still gain over 30), in PBEsol from the ground state's orbitals, and then in each other functional from the last one's. That aims at the state which grows out of the ground state, though where the hole pulls an empty level down, electrons can drift into it. Charges are Bader's, from critic2, and count the hole's own. They're only a rough guide to a shift, since a hole makes its atom's basin swell, and the border between two atoms of one element moves easily. So a species' gain of Bader electrons overstates what the hole draws from the slab, most of all where its atom is bonded to the surface. A bond here is a distance within about 0.4 Å of the sum of two covalent radii.", "scale": "The calculation gives only differences, so each functional is made to match one measured line of each element, which no shift depends on: O 1s at 539.9 eV in H2O gas (as given by Ozaki et al., 2016); C 1s at 290.84 eV in CH4 gas (as given by Wang and Chong, 2025); Si 2p3/2 at 107.1 eV in SiH4 gas (our estimate from the 107.3 eV that Ozaki et al., 2016 give for Si 2p, which we take for the doublet's centre).", "known_errors": "Our lab check was on OH, water and small molecules on oxides, half of them on TiO₂. r²SCAN missed 14 measured shifts between two lines of one element in one sample by 0.30 eV on average, or 11% of their mean size (HSE06 by 0.31 eV and PBEsol by 0.29 eV), and by 1.1 at most, and had the right sign in 14 of the 14 of 0.2 eV or more. It missed 4 distances between lines of unlike elements by 0.34 eV on average, or 0.16% (HSE06 by 0.26 eV and PBEsol by 0.53 eV), and by 0.5 at most. That met our own marks. It had no case like this one, with such a species on this sort of substrate, so these values' errors may be larger. On the molecules by which we chose the PAW files, r²SCAN's shifts differed on average from those of all-electron PySCF, whose whole core relaxes, by 0.03 eV for O (2%; 8 molecules; 0.05 eV in the final-state part alone), 0.05 eV for C (1%; 10 molecules; 0.03 eV in the final-state part alone) and 0.18 eV for Si (7%; 6 molecules; 0.11 eV in the final-state part alone). In tests on a few insulators and semiconductors, a line moved by 0.03 eV on average and 0.16 at most with the holes twice as far apart, at the same coverage (21 holes, in PBEsol); by 0.03 eV on average and 0.10 at most with a thicker slab (9 holes, in PBEsol); by 0.01 eV on average and 0.08 at most with a finer k-mesh (15 holes, in PBEsol); by 0.03 eV on average and 0.13 at most with a cutoff of 600 eV and exact projectors (9 holes, in r²SCAN). Between our thin slabs of one compound, the distance of the substrate's own lines from each other varies by up to about 0.4 eV (0.7 in SrTiO₃). No shift of a surface species from a free molecule was checked against measurements, and such a one also has the error of the face's vacuum level. The lines are for this coverage, and include the field of the species in the other cells. In three PBEsol tests outside metals, a quarter of the coverage moved a line by 0.14 to 0.37 eV, or 14 to 27% of the species' change to the vacuum level. A line also depends on its structure: bonds 0.02 Å shorter moved one molecule's Hf 4f by 0.22 eV.", "substrate": {"about": "Its own lines are of a hole on one atom near the clean slab's middle, which is only 4 Å under its outermost atoms, moved by their initial-state shifts to the mean of that element's atoms there.", "binding_energy_eV": {"Si 2p3/2": {"r²SCAN": 108.64, "HSE06": 108.69, "PBEsol": 108.4}, "O 1s": {"r²SCAN": 537.97, "HSE06": 537.95, "PBEsol": 537.94}}, "electronic_permittivity_in_the_slab's_middle_in_r²SCAN": 2.2, "change_of_the_vacuum_level_from_the_clean_face's_in_r²SCAN_eV": -0.38}, "lines": [{"line": "O 1s", "atom": "O1", "which_is": "O in MeOH (which has no bond to the surface), bonded to H and C", "atoms_like_it_with_itself": 1, "bond_lengths_ang": {"H": [0.98], "C": [1.43]}, "hydrogen_bonds": ["accepted from O, 1.81 Å from the H", "accepted from O, 1.75 Å from the H", "donated to O, 1.81 Å from the H"], "height_over_the_clean_face's_outermost_heavy_atom_ang": 1.0, "binding_energy_eV": {"r²SCAN": 539.13, "HSE06": 539.12, "PBEsol": 539.18}, "shifts": [{"from": "the substrate's own line", "eV": {"r²SCAN": 1.15, "HSE06": 1.17, "PBEsol": 1.24}, "initial-state_part_in_r²SCAN_eV": 0.68, "final-state_part_in_r²SCAN_eV": 0.47}, {"from": "free MeOH's O bonded to H and C", "eV": {"r²SCAN": 0.02, "HSE06": 0.02, "PBEsol": 0.0}, "initial-state_part_in_r²SCAN_eV": 1.36, "final-state_part_in_r²SCAN_eV": -1.34}], "in_r²SCAN": {"bader_charge_without_and_with_the_hole_e": [-1.21, -0.72], "species'_gain_of_bader_electrons_with_the_hole": 0.13, "correction_for_the_hole's_images_already_included_eV": 2.2}}, {"line": "C 1s", "atom": "C2", "which_is": "C in MeOH (which has no bond to the surface), bonded to 3 H and O", "atoms_like_it_with_itself": 1, "bond_lengths_ang": {"H": [1.09, 1.09, 1.09], "O": [1.43]}, "height_over_the_clean_face's_outermost_heavy_atom_ang": 2.4, "binding_energy_eV": {"r²SCAN": 292.7, "HSE06": 292.73, "PBEsol": 292.64}, "shifts": [{"from": "free MeOH's C bonded to 3 H and O", "eV": {"r²SCAN": 0.2, "HSE06": 0.2, "PBEsol": 0.16}, "initial-state_part_in_r²SCAN_eV": 0.97, "final-state_part_in_r²SCAN_eV": -0.77}], "in_r²SCAN": {"bader_charge_without_and_with_the_hole_e": [0.48, -0.59], "species'_gain_of_bader_electrons_with_the_hole": 0.07, "correction_for_the_hole's_images_already_included_eV": 2.32}}], "agreement_of_the_functionals": {"shifts_whose_sign_they_agree_on": 2, "shifts_whose_sign_they_disagree_on": 0, "other_shifts_within_0.1_eV_of_zero_in_one_or_more": 1, "their_mean_span": "0.05 eV, or 11% of the shifts' mean size"}, "clean_face's_top_atoms'_binding_energies_in_r²SCAN_eV": ["O bonded to H and Si, 0.3 Å deep: 538.52", "O bonded to 2 Si, 1.3 Å deep: 538.13", "O bonded to 2 Si, 1.9 Å deep: 538.04", "O bonded to 2 Si, 2.9 Å deep: 537.98"], "structure": {"about": "In Å, with z along the outward normal. The atoms with lines are numbered, and the rest of the species and the slab's nearest atoms follow.", "cell_ang": [[12.857, 0.0, 0.0], [-2.052, 12.692, 0.0], [0.0, 0.0, 22.0]], "atoms": ["O1 0.00 0.00 0.00", "C2 0.20 -0.20 1.40", "H 1.26 -0.14 1.66", "H -0.32 0.60 1.92", "H -0.21 -1.16 1.72", "H 0.48 -0.70 -0.48", "H 1.01 1.31 -0.59", "O 1.74 -1.73 -1.28", "H -1.38 0.93 -0.72", "H 2.64 -1.54 -0.98", "O 1.70 1.95 -0.85", "O -1.94 1.46 -1.31", "O -1.27 -0.55 -2.89", "Si 1.61 -2.34 -2.80", "O 0.07 -2.73 -3.06"]}, "run_times": ["the ground state of a slab in VASP, in PBEsol and then r²SCAN and then HSE06, with its answer to a field (118 atoms): 1,275 s on 16 vCPUs (AMD EPYC).", "a core hole of a slab in VASP, in PBEsol and then r²SCAN and then HSE06, 2 runs (118 atoms): 660 to 736 s each on 16 vCPUs (AMD EPYC)."]}